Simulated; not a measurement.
{"formula": "SrAc2S4", "space_group": "I-42d", "property": "relaxed structure and formation energy", "method": {"name": "r²SCAN+rVV10", "program": "dft", "known_error": "On compounds with a large volume per atom in our tests, it missed measured formation enthalpies by 0.06 eV per atom and volumes by 1.7% on average."}, "notes": ["A learned potential took the relaxation's first steps, and DFT finished it. No distortion of lower symmetry was looked for, except any that an order of spins or orbitals brings, so the crystal may be unstable against one.", "The values with spin–orbit coupling rest on a further run, with no atom moved. All the others leave it out.", "The hull is built from a list of measured and predicted phases of these elements, in the same method. Most of those were relaxed by a learned potential and then loosely by DFT, which in a few left the potential's cell as it was.", "The formation energy is relative to fcc Sr (ferromagnetic in r²SCAN+rVV10, unlike the real metal; the moments lower that metal by about 8 meV per Sr atom), fcc Ac and orthorhombic S₈.", "Actinium has no stable isotope, so this crystal is radioactive.", "The gap in r²SCAN+rVV10 is typically 20 to 30% too narrow, by our tests."], "values": {"formation_energy_eV_per_atom": -2.563, "energy_above_hull_meV_per_atom": 0, "cohesive_energy_eV_per_atom": 5.69, "band_gap_eV": 2.86, "gap_is_direct": false, "least_direct_gap_eV": 2.93, "density_g_per_cm3": 6.12, "volume_Å3_per_atom": 25.96, "magnetic_order": "none", "formation_energy_with_spin_orbit_eV_per_atom": -2.558, "band_gap_with_spin_orbit_eV": 2.82, "least_direct_gap_with_spin_orbit_eV": 2.82, "dimensions_of_bonding": 3, "is_polar": false, "nearest_neighbours_Å": {"Ac–S": 3.01, "Sr–S": 3.03}, "neighbours": {"Sr": "8 S (4 at 3.03 and 4 at 3.22 Å)", "Ac": "8 S at 3.01 to 3.24 Å", "S": "4 Ac at 3.01 to 3.24 Å and 2 Sr at 3.03 and 3.22 Å"}, "lowest_mixture_of_other_formulas": [{"formula": "Ac2S3", "space_group": "Pnma", "share_of_atoms": 0.714, "formation_energy_eV_per_atom": -2.557, "structure_is_by_analogy": true}, {"formula": "SrS", "space_group": "Fm-3m", "share_of_atoms": 0.286, "formation_energy_eV_per_atom": -2.489, "structure_is_from": "the Materials Project"}], "energy_above_that_mixture_meV_per_atom": -25}, "structure": {"cell": {"a": 8.993, "c": 8.989}, "sites": [["Sr", "4a", 0, 0, 0], ["Ac", "8d", 0.3693, 0.25, 0.125], ["S", "16e", 0.0747, 0.176, 0.3027]], "relaxed_in": "r²SCAN+rVV10", "before_relaxation": {"source": "a guess, made by putting other elements into another crystal's structure, and relaxing or resizing it with learned potentials", "space_group": "I-42d", "cell": {"a": 9.032, "c": 9.015}, "sites": [["Sr", "4a", 0, 0, 0], ["Ac", "8d", 0.3696, 0.25, 0.125], ["S", "16e", 0.0741, 0.1781, 0.3044]]}}, "notes_on_the_results": {"notes": ["Through its 8 S, Sr shares faces with 8 Ac, edges with 4 Sr, and corners with 8 Ac. Through its 8 S, Ac shares faces with 4 Sr and 4 Ac, edges with 4 Ac, and corners with 4 Sr and 4 Ac.", "Learned potentials relaxed some other structures of this formula and put them higher, and DFT didn't calculate them. The nearest is in space group Pnma, and is estimated to lie about 90 meV per atom higher.", "The relaxed crystal is itself among the listed phases, one built by analogy with a form of SrLa₂S₄.", "No moments survive from a start with parallel spins.", "The band gap is indirect, from the zone-boundary point k = (1, 0, 0) to Γ. The least direct gap lies at Γ. Here k is in the reciprocal axes of the conventional cell."]}, "run_times": {"relaxation_and_ground_state": ["The learned potential PET-MAD, first guess at the structure, which DFT may not use (14 atoms): 8 s on 4 vCPUs (AMD EPYC).", "r²SCAN+rVV10 single point, 3 runs (14 atoms): from 16 s (3×3×3 k-mesh) to 38 s (3×3×3 k-mesh, spin-polarised) on 4 vCPUs (AMD EPYC), summing to 80 s.", "r²SCAN+rVV10 relaxation (14 atoms, 3×3×3 k-mesh, 5 steps): 61 s on 4 vCPUs (AMD EPYC).", "r²SCAN+rVV10 single point with band energies (14 atoms, 3×3×3 k-mesh, bands at 38 k-points): 24 s on 16 vCPUs (Intel Xeon).", "r²SCAN+rVV10 single point with band energies (14 atoms, 3×3×3 k-mesh, bands at 6 k-points): 18 s on 4 vCPUs (AMD EPYC).", "r²SCAN+rVV10+SOC single point with band energies (14 atoms, 3×3×3 k-mesh, bands at 7 k-points): 69 s on 16 vCPUs (Intel Xeon).", "Together these used 36 vCPU-minutes."]}}